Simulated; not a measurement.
{"material": "amorphous Y₀.₆Nb₀.₄O₁.₉ on GaAs", "family": "amorphous insulators on silicon, germanium and other cubic channels", "design": {"channel": "GaAs", "host": "Y", "guest": "Nb", "share": 0.4, "nitrogen": 0}, "what": "one periodic stack of amorphous Y₀.₆Nb₀.₄O₁.₉ and GaAs(001), with two interfaces", "formula": "Ga48Nb17Y25As40O92", "method": "A stack is periodic, with two abrupt interfaces on GaAs(001), and has no native oxide, interlayer, hydrogen or fixed charge. Both of the channel's faces end in Ga. The insulator has just enough extra anions to take the electrons of the faces' cut bonds. The insulator was melted and quenched between the faces by the learned potential PET-MAD, with every mass set to 25 u, under restraints that keep the channel whole, its back bonds free of anions, the anions apart and the film unpolarised. Then r²SCAN relaxed it for up to about eight steps at one k-point, with the channel's inner planes held, and lined up the two sides by the potentials at their atoms. The insulator's edges are medians over 6 cells of the glass alone, which PET-MAD quenched and r²SCAN relaxed. They are from PBE0 with 1/ε∞ of exact exchange, in one snapshot of PET-MAD's zero-point and 300 K vibrations. The channel's edges are HSE06's at r²SCAN's lattice, with the valence edge raised as spin–orbit coupling raises r²SCAN's. The code is our DFT code, but for the channel's lattice and spin–orbit shift and the glass's ε∞, which are VASP's.", "check_against_measurements": {"summary": "This method failed its check, against internal photoemission from one group on 12 channels and photoemission from seven groups on silicon. Between channels, a change in the insulator's conduction edge over the channel's valence edge was 0.68 eV off (root mean square), where 0.5 was allowed and predicting no change gives 0.70. A change of insulator was 0.69 eV off for electrons, against 0.64, and 0.87 for holes, against 0.92. Without silica, both were about twice as far off as predicting no change. Against internal photoemission, the conduction edges of insulators other than silica lay 0.5 eV too low on silicon, on average, and 0.5 eV too high on germanium. Barriers for holes were 0.7 eV too high on average, and Al₂O₃'s and HfO₂'s on silicon 0.9 to 2.3 eV too high. Nine of the alloy channels weren't compared, SiGe among them. The channel's gap, which the barrier for electrons subtracts, is unchecked, as are the density, the permittivity and the bonds.", "properties": {}}, "caveats": ["The potential feels no long-range field, and it sets where the ions near the interface end up, and so the interface's dipole. Melting eight pairs again in r²SCAN moved their mean barriers by up to 0.7 eV, and the standard errors leave that out.", "A stack has a gap if r²SCAN gives it over 0.3 eV at its one k-point. The others are averaged in, and the mean is unsound if they are the majority.", "By our own rule, a cell is partly crystallised if its cations' strongest Bragg peak is over half a perfect crystal's. Glassy ones have 0.15 to 0.4 of it, and some lie between.", "The hybrid's gaps of these glasses can miss those of real films by about 2 eV either way. Silica's is 9.9 eV against a measured 8.9 (Afanas'ev and Stesmans, 2000)."], "this_stack": {"electron_barrier_ev": 1.725, "hole_barrier_ev": 2.73, "r2scan_gap_at_one_k_point_ev": 1.814}, "mean_of_all_stacks": {"electron_barrier_ev": 1.422, "hole_barrier_ev": 3.033, "percent_with_a_gap": 100.0}, "partly_crystallised": false, "strongest_bragg_peak_of_the_cations": 0.308, "mean_atom_of_the_channel_faces": {"bonds_to_insulator_anions": 2.0, "bonds_to_insulator_cations": 0.0, "bonds_along_the_face": 0.0, "share_with_under_four_bonds": 0.0}, "largest_force_left_ev_angstrom": 0.091, "quench_ps": 13.8, "structure_from_learned_potential": {"lattice_angstrom": [[11.336, 0.0, 0.0], [0.0, 11.336, 0.0], [0.0, 0.0, 31.959]], "sites_fractional": [["Ga", 0.0206, 0.0332, 0.4451], ["Ga", 0.2427, 0.215, 0.4425], ["Ga", 0.9856, 0.4492, 0.4423], ["Ga", 0.2589, 0.7737, 0.4402], ["Ga", 0.466, 0.9764, 0.4414], ["Ga", 0.7576, 0.2637, 0.441], ["Ga", 0.5207, 0.5177, 0.4588], ["Ga", 0.7299, 0.7172, 0.4446], ["As", 0.1314, 0.3589, 0.3986], ["As", 0.3777, 0.1197, 0.3952], ["As", 0.1115, 0.877, 0.3997], ["As", 0.3758, 0.6192, 0.4053], ["As", 0.6158, 0.3821, 0.4026], ["As", 0.8758, 0.1276, 0.3985], ["As", 0.6255, 0.8717, 0.402], ["As", 0.8785, 0.6124, 0.4028], ["Ga", 0.9996, 0.2479, 0.3531], ["Ga", 0.2445, 0.9957, 0.3542], ["Ga", 0.9951, 0.7453, 0.3557], ["Ga", 0.252, 0.5011, 0.3569], ["Ga", 0.5029, 0.2537, 0.355], ["Ga", 0.7488, 0.9987, 0.3555], ["Ga", 0.4959, 0.745, 0.3568], ["Ga", 0.7466, 0.497, 0.3561], ["As", 0.125, 0.125, 0.3104], ["As", 0.375, 0.375, 0.3104], ["As", 0.125, 0.625, 0.3104], ["As", 0.375, 0.875, 0.3104], ["As", 0.625, 0.125, 0.3104], ["As", 0.875, 0.375, 0.3104], ["As", 0.625, 0.625, 0.3104], ["As", 0.875, 0.875, 0.3104], ["Ga", 0.0, 0.0, 0.266], ["Ga", 0.25, 0.25, 0.266], ["Ga", 0.0, 0.5, 0.266], ["Ga", 0.25, 0.75, 0.266], ["Ga", 0.5, 0.0, 0.266], ["Ga", 0.75, 0.25, 0.266], ["Ga", 0.5, 0.5, 0.266], ["Ga", 0.75, 0.75, 0.266], ["As", 0.125, 0.375, 0.2217], ["As", 0.375, 0.125, 0.2217], ["As", 0.125, 0.875, 0.2217], ["As", 0.375, 0.625, 0.2217], ["As", 0.625, 0.375, 0.2217], ["As", 0.875, 0.125, 0.2217], ["As", 0.625, 0.875, 0.2217], ["As", 0.875, 0.625, 0.2217], ["Ga", 0.0, 0.25, 0.1774], ["Ga", 0.25, 0.0, 0.1774], ["Ga", 0.0, 0.75, 0.1774], ["Ga", 0.25, 0.5, 0.1774], ["Ga", 0.5, 0.25, 0.1774], ["Ga", 0.75, 0.0, 0.1774], ["Ga", 0.5, 0.75, 0.1774], ["Ga", 0.75, 0.5, 0.1774], ["As", 0.125, 0.125, 0.133], ["As", 0.375, 0.375, 0.133], ["As", 0.125, 0.625, 0.133], ["As", 0.375, 0.875, 0.133], ["As", 0.625, 0.125, 0.133], ["As", 0.875, 0.375, 0.133], ["As", 0.625, 0.625, 0.133], ["As", 0.875, 0.875, 0.133], ["Ga", 0.9944, 0.0079, 0.0863], ["Ga", 0.2472, 0.2566, 0.0883], ["Ga", 0.9933, 0.5011, 0.0882], ["Ga", 0.2489, 0.7567, 0.0888], ["Ga", 0.5017, 0.9947, 0.0857], ["Ga", 0.7567, 0.2465, 0.0865], ["Ga", 0.4926, 0.5046, 0.0908], ["Ga", 0.7458, 0.7534, 0.0845], ["As", 0.1209, 0.3846, 0.0426], ["As", 0.3736, 0.1292, 0.0455], ["As", 0.1292, 0.8893, 0.0448], ["As", 0.3751, 0.6327, 0.0446], ["As", 0.6184, 0.377, 0.051], ["As", 0.8785, 0.1296, 0.034], ["As", 0.62, 0.8721, 0.0329], ["As", 0.8641, 0.6166, 0.0409], ["Ga", 0.0252, 0.2547, 0.9901], ["Ga", 0.236, 0.035, 0.9983], ["Ga", 0.0023, 0.7522, 0.0088], ["Ga", 0.2278, 0.5364, 0.002], ["Ga", 0.5119, 0.2451, 0.0052], ["Ga", 0.7363, 0.013, 0.9868], ["Ga", 0.505, 0.7158, 0.9894], ["Ga", 0.7075, 0.5034, 0.9997], ["O", 0.1196, 0.9923, 0.5495], ["O", 0.9633, 0.1565, 0.8444], ["Y", 0.1657, 0.9162, 0.6989], ["O", 0.0917, 0.9165, 0.8145], ["Y", 0.973, 0.2307, 0.6235], ["Y", 0.7132, 0.9872, 0.4922], ["O", 0.0457, 0.0536, 0.6697], ["O", 0.5053, 0.0323, 0.4949], ["O", 0.2275, 0.3205, 0.7419], ["O", 0.1233, 0.6636, 0.9787], ["O", 0.5928, 0.1156, 0.8985], ["O", 0.3566, 0.3784, 0.8758], ["O", 0.7323, 0.9297, 0.8055], ["Y", 0.2308, 0.3706, 0.8228], ["O", 0.0579, 0.3045, 0.5615], ["O", 0.332, 0.8314, 0.5617], ["Y", 0.7213, 0.4886, 0.6268], ["O", 0.0748, 0.4615, 0.7828], ["O", 0.0688, 0.9231, 0.9163], ["Nb", 0.8979, 0.0201, 0.6949], ["O", 0.2197, 0.7452, 0.6617], ["Y", 0.4583, 0.5069, 0.9191], ["O", 0.1946, 0.7295, 0.4925], ["Nb", 0.7121, 0.0062, 0.8628], ["O", 0.8682, 0.5777, 0.5417], ["Y", 0.5129, 0.2232, 0.5136], ["O", 0.0374, 0.4608, 0.8638], ["O", 0.5497, 0.4207, 0.5074], ["O", 0.089, 0.3189, 0.6665], ["O", 0.3327, 0.5449, 0.7042], ["O", 0.0024, 0.3479, 0.9406], ["O", 0.8254, 0.2158, 0.9076], ["O", 0.8697, 0.0577, 0.7515], ["O", 0.9062, 0.8575, 0.9801], ["O", 0.3438, 0.1379, 0.8868], ["O", 0.9779, 0.6804, 0.8126], ["O", 0.4513, 0.1791, 0.7263], ["O", 0.601, 0.1928, 0.5751], ["O", 0.1962, 0.7512, 0.7472], ["O", 0.5441, 0.9317, 0.7189], ["O", 0.9514, 0.8076, 0.5582], ["O", 0.3803, 0.5643, 0.5106], ["O", 0.694, 0.4852, 0.6946], ["Y", 0.8474, 0.2089, 0.793], ["Nb", 0.4565, 0.2406, 0.6083], ["O", 0.638, 0.1555, 0.9791], ["O", 0.3726, 0.1355, 0.5708], ["Nb", 0.4608, 0.6055, 0.8046], ["O", 0.3416, 0.9493, 0.6587], ["O", 0.9211, 0.0113, 0.4926], ["Nb", 0.6797, 0.2623, 0.9299], ["O", 0.5307, 0.1115, 0.6471], ["O", 0.7421, 0.3848, 0.9618], ["Y", 0.5535, 0.8813, 0.79], ["Y", 0.435, 0.981, 0.903], ["O", 0.811, 0.5248, 0.7768], ["Nb", 0.3399, 0.1366, 0.7758], ["O", 0.256, 0.4777, 0.9486], ["O", 0.3967, 0.6187, 0.5874], ["Y", 0.0708, 0.5566, 0.9214], ["O", 0.6896, 0.1807, 0.4836], ["Nb", 0.2032, 0.6376, 0.7058], ["O", 0.5092, 0.576, 0.8572], ["O", 0.2032, 0.1618, 0.806], ["O", 0.1553, 0.1609, 0.9721], ["O", 0.3172, 0.2675, 0.4899], ["Y", 0.0166, 0.6628, 0.5159], ["Y", 0.8998, 0.391, 0.5368], ["O", 0.5934, 0.5853, 0.9706], ["Y", 0.4954, 0.2376, 0.8536], ["O", 0.3802, 0.3616, 0.5663], ["O", 0.1815, 0.667, 0.8841], ["Nb", 0.4485, 0.0369, 0.6923], ["O", 0.6122, 0.6415, 0.4713], ["O", 0.692, 0.1462, 0.8288], ["Y", 0.2072, 0.3811, 0.5331], ["Nb", 0.9168, 0.8615, 0.9203], ["O", 0.6007, 0.6943, 0.7791], ["Nb", 0.6869, 0.5772, 0.7425], ["O", 0.0584, 0.4789, 0.4938], ["O", 0.5803, 0.9073, 0.8625], ["O", 0.3455, 0.8915, 0.4652], ["O", 0.1321, 0.2567, 0.8794], ["O", 0.8263, 0.1467, 0.6623], ["O", 0.9831, 0.8812, 0.7207], ["Nb", 0.2913, 0.6779, 0.5407], ["Y", 0.4118, 0.3753, 0.7226], ["O", 0.7823, 0.9238, 0.6656], ["Y", 0.9198, 0.8774, 0.7899], ["O", 0.5382, 0.4932, 0.7605], ["O", 0.8428, 0.3643, 0.602], ["Nb", 0.08, 0.3697, 0.7199], ["O", 0.8672, 0.3667, 0.8359], ["O", 0.5565, 0.4016, 0.6068], ["O", 0.0696, 0.5378, 0.704], ["O", 0.7453, 0.7198, 0.7174], ["O", 0.3093, 0.5398, 0.7993], ["O", 0.4135, 0.7163, 0.9416], ["Y", 0.4104, 0.7848, 0.6293], ["Nb", 0.9523, 0.5195, 0.8125], ["Y", 0.1482, 0.0467, 0.8612], ["O", 0.6045, 0.3596, 0.8911], ["O", 0.4407, 0.051, 0.8085], ["O", 0.402, 0.2917, 0.794], ["O", 0.3984, 0.7617, 0.806], ["O", 0.5395, 0.6939, 0.6697], ["O", 0.9, 0.0809, 0.5861], ["Nb", 0.9615, 0.9714, 0.5494], ["O", 0.7675, 0.6863, 0.6271], ["Nb", 0.497, 0.497, 0.5606], ["O", 0.9489, 0.2975, 0.7414], ["Y", 0.2053, 0.761, 0.824], ["O", 0.322, 0.9579, 0.9586], ["Nb", 0.9654, 0.2927, 0.8807], ["Y", 0.7579, 0.7355, 0.5558], ["Y", 0.2353, 0.7957, 0.9314], ["O", 0.2804, 0.8946, 0.8724], ["O", 0.6322, 0.5863, 0.5693], ["O", 0.2973, 0.0224, 0.7329], ["O", 0.7939, 0.7974, 0.4886], ["Y", 0.2752, 0.2779, 0.9291], ["O", 0.4624, 0.3147, 0.9561], ["O", 0.1615, 0.595, 0.5589], ["Y", 0.7014, 0.0503, 0.613], ["O", 0.742, 0.94, 0.5544], ["O", 0.7633, 0.967, 0.9305], ["O", 0.1535, 0.0981, 0.4676], ["Nb", 0.6796, 0.7776, 0.6639], ["O", 0.9323, 0.7009, 0.9136], ["O", 0.388, 0.2984, 0.656], ["O", 0.8678, 0.9231, 0.8647], ["O", 0.5893, 0.8741, 0.6231], ["Y", 0.3013, 0.0018, 0.5265], ["O", 0.8681, 0.3585, 0.4671]]}, "structure_after_r2scan": {"lattice_angstrom": [[11.336, 0.0, 0.0], [0.0, 11.336, 0.0], [0.0, 0.0, 31.959]], "sites_fractional": [["Ga", 0.0225, 0.0279, 0.4442], ["Ga", 0.2446, 0.2076, 0.4421], ["Ga", 0.9881, 0.4544, 0.4448], ["Ga", 0.2589, 0.7708, 0.4422], ["Ga", 0.4681, 0.9729, 0.4418], ["Ga", 0.7665, 0.2633, 0.4423], ["Ga", 0.5334, 0.5111, 0.4547], ["Ga", 0.7333, 0.7164, 0.4457], ["As", 0.1331, 0.3599, 0.4009], ["As", 0.3802, 0.116, 0.3948], ["As", 0.1146, 0.8735, 0.3996], ["As", 0.377, 0.6172, 0.4069], ["As", 0.6236, 0.377, 0.4017], ["As", 0.8792, 0.1269, 0.3985], ["As", 0.6276, 0.8697, 0.4022], ["As", 0.8807, 0.6124, 0.4032], ["Ga", 0.0019, 0.2501, 0.3537], ["Ga", 0.2443, 0.9945, 0.3539], ["Ga", 0.9955, 0.7449, 0.3555], ["Ga", 0.2527, 0.5012, 0.3575], ["Ga", 0.5026, 0.2527, 0.3547], ["Ga", 0.7492, 0.9987, 0.3556], ["Ga", 0.495, 0.7431, 0.3573], ["Ga", 0.7495, 0.4985, 0.3557], ["As", 0.125, 0.125, 0.3104], ["As", 0.375, 0.375, 0.3104], ["As", 0.125, 0.625, 0.3104], ["As", 0.375, 0.875, 0.3104], ["As", 0.625, 0.125, 0.3104], ["As", 0.875, 0.375, 0.3104], ["As", 0.625, 0.625, 0.3104], ["As", 0.875, 0.875, 0.3104], ["Ga", 0.0, 0.0, 0.266], ["Ga", 0.25, 0.25, 0.266], ["Ga", 0.0, 0.5, 0.266], ["Ga", 0.25, 0.75, 0.266], ["Ga", 0.5, 0.0, 0.266], ["Ga", 0.75, 0.25, 0.266], ["Ga", 0.5, 0.5, 0.266], ["Ga", 0.75, 0.75, 0.266], ["As", 0.125, 0.375, 0.2217], ["As", 0.375, 0.125, 0.2217], ["As", 0.125, 0.875, 0.2217], ["As", 0.375, 0.625, 0.2217], ["As", 0.625, 0.375, 0.2217], ["As", 0.875, 0.125, 0.2217], ["As", 0.625, 0.875, 0.2217], ["As", 0.875, 0.625, 0.2217], ["Ga", 0.0, 0.25, 0.1774], ["Ga", 0.25, 0.0, 0.1774], ["Ga", 0.0, 0.75, 0.1774], ["Ga", 0.25, 0.5, 0.1774], ["Ga", 0.5, 0.25, 0.1774], ["Ga", 0.75, 0.0, 0.1774], ["Ga", 0.5, 0.75, 0.1774], ["Ga", 0.75, 0.5, 0.1774], ["As", 0.125, 0.125, 0.133], ["As", 0.375, 0.375, 0.133], ["As", 0.125, 0.625, 0.133], ["As", 0.375, 0.875, 0.133], ["As", 0.625, 0.125, 0.133], ["As", 0.875, 0.375, 0.133], ["As", 0.625, 0.625, 0.133], ["As", 0.875, 0.875, 0.133], ["Ga", 0.9956, 0.0077, 0.0862], ["Ga", 0.2481, 0.2559, 0.0882], ["Ga", 0.9943, 0.501, 0.0882], ["Ga", 0.2498, 0.7561, 0.0889], ["Ga", 0.5028, 0.994, 0.0859], ["Ga", 0.7578, 0.2457, 0.0867], ["Ga", 0.4937, 0.5036, 0.0909], ["Ga", 0.7462, 0.7536, 0.0848], ["As", 0.1232, 0.385, 0.0428], ["As", 0.3767, 0.1295, 0.0462], ["As", 0.133, 0.8901, 0.0452], ["As", 0.3766, 0.6315, 0.0453], ["As", 0.621, 0.3768, 0.0518], ["As", 0.8816, 0.1313, 0.0345], ["As", 0.6217, 0.8728, 0.0335], ["As", 0.8662, 0.6178, 0.0416], ["Ga", 0.0295, 0.2556, 0.9899], ["Ga", 0.2408, 0.0345, 0.9984], ["Ga", 0.0041, 0.7546, 0.0094], ["Ga", 0.2281, 0.5387, 0.0022], ["Ga", 0.5144, 0.2469, 0.0057], ["Ga", 0.7432, 0.0115, 0.9884], ["Ga", 0.5089, 0.7141, 0.9912], ["Ga", 0.7133, 0.502, 0.001], ["O", 0.1164, 0.9916, 0.5489], ["O", 0.97, 0.158, 0.8439], ["Y", 0.1766, 0.9193, 0.6987], ["O", 0.0999, 0.9145, 0.8158], ["Y", 0.979, 0.2357, 0.6236], ["Y", 0.7164, 0.9887, 0.4897], ["O", 0.0532, 0.0524, 0.6696], ["O", 0.5118, 0.0319, 0.4941], ["O", 0.2437, 0.318, 0.7424], ["O", 0.1256, 0.6658, 0.9798], ["O", 0.601, 0.117, 0.9], ["O", 0.3635, 0.3807, 0.8778], ["O", 0.7433, 0.9326, 0.8067], ["Y", 0.2404, 0.3751, 0.8241], ["O", 0.0632, 0.3123, 0.5627], ["O", 0.3276, 0.8373, 0.5611], ["Y", 0.714, 0.4865, 0.6253], ["O", 0.0882, 0.4653, 0.783], ["O", 0.0764, 0.9267, 0.9187], ["Nb", 0.9057, 0.0191, 0.6947], ["O", 0.2338, 0.749, 0.6625], ["Y", 0.462, 0.5078, 0.9217], ["O", 0.1853, 0.7304, 0.4928], ["Nb", 0.7208, 0.0094, 0.8642], ["O", 0.8594, 0.5836, 0.545], ["Y", 0.5171, 0.2227, 0.5133], ["O", 0.0417, 0.4633, 0.8634], ["O", 0.5311, 0.4269, 0.5062], ["O", 0.0977, 0.3176, 0.6674], ["O", 0.3484, 0.5478, 0.7081], ["O", 0.0122, 0.3483, 0.9401], ["O", 0.837, 0.2148, 0.9084], ["O", 0.8782, 0.0585, 0.7511], ["O", 0.908, 0.8632, 0.9819], ["O", 0.3504, 0.1411, 0.8894], ["O", 0.974, 0.678, 0.8124], ["O", 0.4702, 0.1819, 0.7298], ["O", 0.6028, 0.1964, 0.5756], ["O", 0.2087, 0.7544, 0.7479], ["O", 0.5542, 0.9381, 0.7203], ["O", 0.9406, 0.8152, 0.5619], ["O", 0.3345, 0.5434, 0.5196], ["O", 0.6749, 0.4859, 0.6939], ["Y", 0.8535, 0.2096, 0.7922], ["Nb", 0.4582, 0.2372, 0.6081], ["O", 0.6421, 0.1575, 0.9804], ["O", 0.3763, 0.1283, 0.5725], ["Nb", 0.4717, 0.6079, 0.8077], ["O", 0.3535, 0.9545, 0.6601], ["O", 0.9216, 0.0069, 0.491], ["Nb", 0.6922, 0.2593, 0.9317], ["O", 0.5438, 0.1094, 0.6478], ["O", 0.752, 0.3813, 0.9645], ["Y", 0.5647, 0.8847, 0.791], ["Y", 0.4414, 0.9829, 0.9032], ["O", 0.8192, 0.5152, 0.773], ["Nb", 0.3495, 0.1423, 0.7771], ["O", 0.2563, 0.4813, 0.9489], ["O", 0.3862, 0.6249, 0.5891], ["Y", 0.0747, 0.5596, 0.9211], ["O", 0.6937, 0.1828, 0.4845], ["Nb", 0.2191, 0.6411, 0.7064], ["O", 0.5206, 0.5779, 0.8601], ["O", 0.2135, 0.1645, 0.8076], ["O", 0.1588, 0.1605, 0.9731], ["O", 0.3198, 0.248, 0.4914], ["Y", 0.9954, 0.6788, 0.5147], ["Y", 0.9058, 0.4003, 0.5388], ["O", 0.5986, 0.5848, 0.9729], ["Y", 0.5012, 0.2413, 0.8565], ["O", 0.3761, 0.3532, 0.5672], ["O", 0.186, 0.6712, 0.8848], ["Nb", 0.4595, 0.044, 0.6938], ["O", 0.6132, 0.6397, 0.4707], ["O", 0.7016, 0.1493, 0.8304], ["Y", 0.2137, 0.3763, 0.5289], ["Nb", 0.9237, 0.8658, 0.9218], ["O", 0.6118, 0.6949, 0.78], ["Nb", 0.6903, 0.5757, 0.7427], ["O", 0.0554, 0.4914, 0.4967], ["O", 0.59, 0.9098, 0.8637], ["O", 0.3464, 0.8903, 0.4659], ["O", 0.1397, 0.2599, 0.8788], ["O", 0.8341, 0.1462, 0.663], ["O", 0.9927, 0.882, 0.7213], ["Nb", 0.2674, 0.6843, 0.5448], ["Y", 0.4281, 0.3759, 0.7228], ["O", 0.7867, 0.9228, 0.6659], ["Y", 0.9296, 0.8769, 0.79], ["O", 0.5453, 0.4926, 0.7652], ["O", 0.8436, 0.3656, 0.6031], ["Nb", 0.096, 0.3698, 0.7207], ["O", 0.873, 0.3672, 0.8355], ["O", 0.5468, 0.4052, 0.6066], ["O", 0.0886, 0.5378, 0.7044], ["O", 0.7504, 0.7153, 0.7165], ["O", 0.3154, 0.5521, 0.8054], ["O", 0.4159, 0.7122, 0.9439], ["Y", 0.4166, 0.7968, 0.6259], ["Nb", 0.9587, 0.5174, 0.8108], ["Y", 0.1555, 0.0466, 0.8616], ["O", 0.6105, 0.3585, 0.8957], ["O", 0.4475, 0.0542, 0.8104], ["O", 0.4111, 0.2966, 0.7965], ["O", 0.4136, 0.7668, 0.809], ["O", 0.5367, 0.7129, 0.6718], ["O", 0.9024, 0.0879, 0.5861], ["Nb", 0.9572, 0.9747, 0.5492], ["O", 0.7652, 0.6789, 0.6281], ["Nb", 0.4792, 0.5005, 0.561], ["O", 0.9663, 0.2982, 0.7434], ["Y", 0.2205, 0.7612, 0.8248], ["O", 0.3305, 0.9576, 0.9596], ["Nb", 0.9736, 0.2943, 0.8798], ["Y", 0.7459, 0.7416, 0.5592], ["Y", 0.2406, 0.7973, 0.9327], ["O", 0.2876, 0.8961, 0.8737], ["O", 0.6163, 0.5901, 0.5687], ["O", 0.3049, 0.0331, 0.7328], ["O", 0.8021, 0.7881, 0.4909], ["Y", 0.2759, 0.2819, 0.9307], ["O", 0.4547, 0.3217, 0.9598], ["O", 0.1306, 0.6387, 0.5668], ["Y", 0.7092, 0.0527, 0.6122], ["O", 0.7462, 0.9497, 0.552], ["O", 0.7688, 0.9701, 0.9318], ["O", 0.1538, 0.0931, 0.4677], ["Nb", 0.6839, 0.7785, 0.6639], ["O", 0.9381, 0.7052, 0.9164], ["O", 0.3967, 0.2866, 0.6584], ["O", 0.8764, 0.9273, 0.8668], ["O", 0.6063, 0.866, 0.6163], ["Y", 0.2963, 0.007, 0.5245], ["O", 0.8714, 0.3614, 0.4693]]}, "definitions": "The barrier for holes is the channel's valence edge less the insulator's, and that for electrons is the insulator's conduction edge less the channel's. By our own rule, the glass's valence edge passes over one filled level for every 20 anions, which in oxides usually puts it 0.2 to 0.7 eV under the highest, and with nitrogen can put it further. Its conduction edge passes over up to as many empty levels that are spread over fewer than ten atoms.", "run_times": ["r²SCAN and HSE06 on the channel's crystal in our DFT code (8 atoms): 46 s on 16 vCPUs (Intel Xeon).", "melt, quench and vibrations of the glass with PET-MAD, 6 runs (99 atoms): 999 to 1,893 s each on 4 vCPUs (AMD EPYC, Intel Xeon).", "r²SCAN relaxation of the glass in our DFT code, 6 runs (99 atoms): 93 to 601 s each on 16 vCPUs (AMD EPYC, Intel Xeon).", "levels of the glass in our DFT code, once with HSE06 and twice with dielectric-dependent PBE0, 6 runs (99 atoms): 321 to 788 s each on 16 vCPUs (AMD EPYC, Intel Xeon).", "melt and quench of the insulator on the channel with PET-MAD, 10 runs (222 atoms): 497 to 1,052 s each on 16 vCPUs (AMD EPYC, Intel Xeon).", "r²SCAN relaxation of the stack in our DFT code, 10 runs (222 atoms): 207 to 585 s each on 16 vCPUs (AMD EPYC, Intel Xeon)."]}